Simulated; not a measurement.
{"formula": "Sc8P3NS4", "space_group": "R-3m", "property": "plasma frequency and Fermi velocity", "method": {"name": "r²SCAN", "program": "The DFT code and BoltzTraP2 26.3.1", "known_error": "In our tests on 28 metals, its plasma frequencies missed the measured ones by 13% in the median and were mostly too high, most of all in the magnets Fe and FeSn, at 1.7 and 2.6 times the measured."}, "notes": ["BoltzTraP2 interpolated the bands from 580 irreducible k-points. The sums over the Fermi surface are at 300 K, without spin–orbit coupling. The plasma frequency is Drude's, unscreened. All electrons are taken to have one mean free path λ, which isn't calculated. Correlations that make electrons heavier are left out."], "structure": {"cell": {"a": 7.297, "c": 18.067}, "sites": [["Sc", "6c", 0, 0, 0.247], ["Sc", "18h", 0.1551, 0.8449, 0.5748], ["P", "9d", 0.5, 0, 0.5], ["N", "3b", 0, 0, 0.5], ["S", "3a", 0, 0, 0], ["S", "9e", 0.5, 0, 0]], "relaxed_in": "r²SCAN", "starting_structure": "a calculated one from the Alexandria database"}, "values": {"plasma_frequency_eV": 3.74, "rms_fermi_velocity_1e5_m_per_s": 5.2, "resistivity_times_mean_free_path_1e-16_ohm_m2": 19.4, "lowest_plasma_frequency_eV": 3.33, "highest_plasma_frequency_eV": 3.93, "resistivity_times_mean_free_path_along_best_axis_1e-16_ohm_m2": 17.8, "resistivity_times_mean_free_path_along_worst_axis_1e-16_ohm_m2": 23.6}, "ground_state": {"method": "r²SCAN", "program": "dft", "energy_above_hull_meV_per_atom": 70, "magnetic_order": "none"}, "notes_on_the_results": {"notes": ["The plasma frequency is 3.93 eV in the ab plane and 3.33 along c, with a root mean square of 3.74. On their own k-mesh, these sums have 0.34 states per eV and atom at the Fermi level.", "The resistivity times λ is 17.8 × 10⁻¹⁶ Ω m² in the ab plane and 23.6 along c, with a harmonic mean of 19.4."]}, "run_times": {"this_property": ["r²SCAN single point with band energies, 7 runs (16 atoms, 196 k-points): from 10 s (bands at 40 k-points) to 32 s (bands at 320 k-points) on 16 vCPUs (AMD EPYC), summing to 2.8 min.", "BoltzTraP2, band interpolation and Boltzmann transport, 4 runs (16 atoms, 6 bands): from 4 s (85 irreducible k-points) to 5 s (580 irreducible k-points) on 4 vCPUs (AMD EPYC), summing to 18 s.", "Together these used 45 vCPU-minutes."]}}